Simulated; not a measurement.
{"formula": "Ag2Sc2HfS6", "space_group": "P-31m", "property": "elastic stiffness", "method": {"name": "r²SCAN, from the stresses under strains of about 1% with the atoms relaxed, at 0 K", "program": "dft", "known_error": "In our tests of r²SCAN on semiconductors and insulators without moments, the bulk modulus was typically 6% from the measured one (167 crystals), and the shear modulus 4%, mostly too high (57)."}, "notes": ["The constants are the independent ones, in Voigt's notation, with x along a and y in the plane of a and b.", "The first three moduli are a polycrystal's, as Hill's means of Reuss's and Voigt's bounds, and they give the sound speeds and the Debye temperature. The hydrostatic bulk modulus is a single crystal's, in the limit of zero pressure. The minimum conductivity is Cahill's estimate of what vibrations alone would carry in the same solid fully disordered, at high temperature, and isn't the crystal's.", "An elastically stable crystal can still have unstable vibrations.", "The values leave out spin–orbit coupling.", "The remaining notes are on the crystal's structure and ground state.", "r²SCAN puts Cu's and Ag's filled d levels too high, so such a compound's gap is typically 0.6 to 1.1 eV too narrow, and can close."], "caution": "Some of these results are doubtful; see the notes after them.", "values": {"bulk_modulus_GPa": 66.2, "shear_modulus_GPa": 20.7, "young_modulus_GPa": 56.3, "poisson_ratio": 0.36, "elastically_stable": true, "elastic_constants_GPa": {"C11": 136, "C12": 46.0, "C13": 36.0, "C33": 97.2, "C44": 6.8, "C15": -4.4}, "density_g_per_cm3": 4.98, "hydrostatic_bulk_modulus_GPa": 65.1, "bulk_modulus_bounds_GPa": [65.1, 67.3], "shear_modulus_bounds_GPa": [12.9, 28.6], "universal_anisotropy_index": 6.1, "bulk_over_shear_modulus": 3.19, "young_moduli_along_x_y_z_GPa": [110, 110, 83.0], "linear_compressibilities_along_x_y_z_per_TPa": [4.04, 4.04, 7.29], "longitudinal_sound_speed_km_per_s": 4.34, "transverse_sound_speed_km_per_s": 2.04, "mean_sound_speed_km_per_s": 2.3, "debye_temperature_K": 250, "minimum_lattice_thermal_conductivity_W_per_m_K": 0.63}, "structure": {"cell": {"a": 6.383, "c": 6.392}, "sites": [["Ag", "2c", "1/3", "2/3", 0], ["Sc", "2d", "1/3", "2/3", 0.5], ["Hf", "1b", 0, 0, 0.5], ["S", "6k", 0.3284, 0, 0.2735]], "relaxed_in": "r²SCAN", "starting_structure": "a calculated one from the Alexandria database"}, "ground_state": {"method": "r²SCAN", "program": "dft", "energy_above_hull_meV_per_atom": 20, "magnetic_order": "none"}, "notes_on_the_results": {"notes": ["The crystal is so anisotropic that its polycrystal's shear modulus, and what follows from that, is only a rough guide.", "The remaining notes are on the crystal's structure and ground state.", "The crystal's relaxation began in space group C2/m with 11 atoms in the primitive cell, and ended within 0.03 Å of the higher symmetry of space group P-31m."]}, "run_times": {"this_property": ["r²SCAN relaxation in a fixed cell for the elastic constants, 9 runs (11 atoms, 96 k-points): from 6 s (1 step) to 22 s (4 steps) on 16 vCPUs (AMD EPYC), summing to 2.1 min."]}}